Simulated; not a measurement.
{"formula": "ZrSeCl", "space_group": "Pmmn", "property": "optical response and colour of a metal", "method": {"name": "r²SCAN+rVV10", "program": "dft", "known_error": "In our tests on 21 metals, its reflectance near 633 nm missed the measured one by 4 percentage points in the median, but by 19 to 28 in copper, TiN and AuAl₂, and in an earlier test by 38 in VN."}, "notes": ["The spectrum is that of independent particles, without local fields or spin–orbit coupling. The free electrons' damping isn't calculated, but taken as 0.1 eV. The transitions between bands are smeared by 0.1 eV, and their lifetimes, which would smooth peaks and dips, are left out.", "A reflectance is a flat surface's at normal incidence, and the colour is that of its mirror reflection in daylight. They and ε are means over polarisations. The film is free-standing and has that mean ε, and the sunlight is AM1.5G. The sphere is far smaller than the wavelength, and a value for a range is a mean over photon energy. The dip is the lowest clear local minimum from 390 to 750 nm, and its place is only rough.", "Local fields would change ε most for light polarised perpendicular to its layers.", "The lowest plasmon is taken as the first energy at which ε₁ rises through zero with an ε₂ under 2, or under 5 if that zero is sharp. The strongest peak of energy loss can lie far higher."], "structure": {"origin_choice": 2, "cell": {"a": 3.687, "b": 5.275, "c": 7.398}, "sites": [["Zr", "2a", 0.25, 0.25, 0.1122], ["Se", "2b", 0.25, 0.75, 0.1564], ["Cl", "2b", 0.25, 0.75, 0.6423]], "relaxed_in": "r²SCAN+rVV10", "starting_structure": "a calculated one from the Alexandria database"}, "values": {"unscreened_plasma_energy_of_free_electrons_eV": 3.89, "least_unscreened_plasma_energy_over_polarisations_eV": 0.86, "polarisation_of_plasmon_and_onset": "along b", "lowest_plasmon_eV": 2.17, "interband_onset_eV": null, "width_of_clear_window_above_plasmon_eV": 0.14, "reflectance_percent": {"450 nm": 21, "550 nm": 18, "633 nm": 39, "650 nm": 39}, "permittivity_at_633_nm": {"ε1": 3.8, "ε2": 0.71}, "dip_in_reflectance": {"wavelength_nm": 510, "reflectance_percent": 17}, "interband_ε2": {"0.5 eV": 3.0, "0.75 eV": 0.95, "1 eV": 0.62, "1.25 eV": 0.66, "1.5 eV": 0.36, "2 eV": 0.69, "3 eV": 4.8, "5 eV": 4.2}, "colour_CIELAB": {"L*": 55, "a*": 21, "b*": 4, "C*": 21}, "sunlight_absorbed_by_an_opaque_piece_percent": 59, "daylight_through_a_10_nm_film_percent": 78, "width_of_hyperbolic_range_eV": 1.69, "absorption_of_a_small_sphere_in_water_um2_per_um3": {"400 to 700 nm": 17, "700 to 1350 nm": 11}, "mean_interband_ε2_from_800_to_2500_nm": 0.87}, "ground_state": {"method": "r²SCAN+rVV10", "program": "dft", "energy_above_hull_meV_per_atom": 11, "magnetic_order": "none"}, "notes_on_the_results": {"notes": ["The free electrons' plasma energy is 3.89 eV (3.2 along a, 5.8 along b and 0.9 along c). The plasmon is given for light polarised along b, where the crystal conducts best. With the transitions between bands, the lowest plasmon lies at 2.17 eV, where that polarisation's ε₁ rises through zero and ε₂, with the free electrons' part, is 0.92. By axis, the lowest plasmons are: 1.39 eV along a, 2.17 eV along b and none under 8 eV (a zero at 0.34 eV is too damped) along c.", "Up to 8 eV, the mean ε₂ of the transitions between bands has local peaks of 5.4 at 3.2 eV and 8.2 at 6.6 eV. For light polarised along b, the ε₂ of the transitions between bands is already over 1 at 0.3 eV, the lowest energy that is looked at, so no onset is given. But it falls under 1 higher up. Counting only energies below 5 eV, it stays there longest from 0.72 eV, and that stretch ends at 2.30 eV. It stays under 1 from the plasmon up to 2.30 eV, which is a clear window of 0.14 eV.", "At 633 nm, by axis, ε is 5.0 + 0.79i along a, −2.3 + 0.66i along b and 8.6 + 0.70i along c. Depending on the polarisation, it reflects 15% along a, 77% along b and 24% along c, a contrast of 62 points.", "Between 0.5 and 5 eV, a small sphere of it in water absorbs with its most prominent peak at 1.86 eV, where its cross-section for each volume is 89 μm² per μm³ and ε is −3.5 + 0.75i for the polarisation that absorbs most. The sphere's plasmon needs ε₁ near −3.5 and a small ε₂.", "From 0.40 eV to 2.09 eV the crystal is hyperbolic: ε₁ is negative for one polarisation and positive for another, and in both larger in size than ε₂. The loss matters least at 0.99 eV, where ε is −7.4 + 1.6i along a, −29 + 4.0i along b and 6.7 + 0.89i along c. Its lower end is set by the positive ε₁, and just beyond it ε is 1.7 + 2.0i along c. Its upper end is set by the negative ε₁, and just beyond it ε is −0.63 + 0.74i along b.", "The remaining notes are on the crystal's structure and ground state.", "The crystal's relaxation began in space group P2_1/m with 6 atoms in the primitive cell, and ended within 0.03 Å of the higher symmetry of space group Pmmn."]}, "run_times": {"this_property": ["r²SCAN+rVV10 single point with independent-particle optics (6 atoms, 420 k-points, 210-point k-mesh for the optics, 87 bands, k·p interpolation between the k-points): 87 s on 4 vCPUs (Intel Xeon)."]}}